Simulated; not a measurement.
{"formula": "TlGa2PaCl8", "space_group": "P2/m", "property": "one free layer's structure and bands, and the energy to peel it off the crystal", "method": {"name": "r²SCAN+rVV10, with HSE06 for the gap that is marked so", "program": "dft", "known_error": "In our tests its exfoliation energies lay within the wide scatter of measurements for three crystals and 35% under the one measurement for a fourth, the gaps of 11 monolayers were on average a fifth narrower than tunnelling spectra give on a substrate (which itself narrows them), and the ionisation energies of three dichalcogenides were within 0.15 eV of the usual values on a substrate, so that with the narrow gaps their affinities came out 0.4 to 0.6 eV too large, while wide-gap BN's ionisation energy was 1.5 eV too small. Those tests were all without HSE06."}, "notes": ["X lies along the layer's a, and Y along its b.", "The layer's other figures leave out spin–orbit coupling.", "The shortest contact between the crystal's layers is Cl–Cl.", "The layer was relaxed with about 14 Å of vacuum between its images, keeping its symmetry, and wasn't tested for distortions or unstable vibrations. Its cell is converged to about 0.3% by its stress, with any steps made between relaxations in fixed cells.", "The space group and the ground state are the bulk crystal's, as are the sizes of the errors in the later notes, though their warnings about the method hold for the layer too.", "The remaining notes are on the crystal's structure and ground state.", "Few compounds of Pa have been made, so a missing competing phase is likelier than usual.", "Where empty 5f levels set the gap, that in r²SCAN+rVV10 can be far narrower than a hybrid functional's, and we haven't tested it against measurement.", "With spin–orbit coupling a gap in r²SCAN+rVV10 is usually too narrow, so it needn't be nearer the real one than the gap without."], "caution": "Some of these results are doubtful; see the notes after them.", "structure": {"free_layer": {"layer_group_in_its_standard_setting": "p2/m11", "cell": {"a": 8.139, "b": 8.884, "gamma": 90.0}, "columns": ["element", "x", "y", "height_Å"], "atoms": [["Tl", 0.0, 0.5, 0.0], ["Ga", 0.5, 0.2825, 0.0], ["Ga", 0.5, 0.7175, 0.0], ["Pa", 0.0, 0.0, 0.0], ["Cl", 0.2443, 0.0, -1.548], ["Cl", 0.859, 0.2056, -1.408], ["Cl", 0.859, 0.7944, -1.408], ["Cl", 0.3529, 0.5, -1.242], ["Cl", 0.6471, 0.5, 1.242], ["Cl", 0.141, 0.2056, 1.408], ["Cl", 0.141, 0.7944, 1.408], ["Cl", 0.7557, 0.0, 1.548]], "relaxed_in": "r²SCAN+rVV10"}, "bulk_crystal": {"cell": {"a": 7.187, "b": 9.231, "c": 5.884, "beta": 108.24}, "sites": [["Tl", "1a", 0, 0, 0], ["Ga", "2l", 0.5, 0.2094, 0.5], ["Pa", "1b", 0, 0.5, 0], ["Cl", "2m", 0.2689, 0, 0.5448], ["Cl", "2n", 0.2136, 0.5, 0.4314], ["Cl", "4o", 0.2262, 0.2964, 0.9412]], "relaxed_in": "r²SCAN+rVV10", "starting_structure": "a calculated one from the Alexandria database"}}, "values": {"exfoliation_energy_meV_per_Å2": 9.9, "exfoliation_energy_meV_per_atom": 59, "exfoliation_energy_without_relaxing_the_layer_meV_per_Å2": 11.9, "layer_band_gap_eV": 1.18, "layer_gap_is_direct": null, "layer_least_direct_gap_eV": 1.18, "layer_least_direct_gap_at": "Γ", "layer_band_gap_hse06_eV": 2.19, "layer_band_gap_with_spin_orbit_eV": 1.03, "layer_ionisation_energy_eV": 6.43, "layer_electron_affinity_eV": 5.25, "layer_magnetic_order": "none", "layer_thickness_between_outermost_nuclei_Å": 3.1, "layer_strain_when_freed_percent": {"least": -3.8, "greatest": 5.3}, "layer_spacing_in_the_crystal_Å": 5.19, "shortest_contact_between_layers_Å": 3.41}, "ground_state": {"method": "r²SCAN+rVV10", "program": "dft", "energy_above_hull_meV_per_atom": 136, "magnetic_order": "none"}, "notes_on_the_results": {"notes": ["The layer changes its shape when it's freed, with atoms moving by up to 0.6 Å.", "The layer's gap comes out indirect, with its valence top at Γ and its conduction bottom at X, but by under 0.1 eV, too little for the method to settle.", "In HSE06, by the DFT code, at the same positions and without spin–orbit coupling, the layer's gap is 2.19 eV, direct or nearly so. The crystal's gap in HSE06 is 2.15 eV.", "In the DFT code's r²SCAN+rVV10, the layer's gap is 1.03 eV with spin–orbit coupling and 1.18 eV without.", "The remaining notes are on the crystal's structure and ground state.", "The crystal's relaxation moved far from the starting structure."]}, "run_times": {"this_property": ["r²SCAN+rVV10 single point, 14 runs (12 atoms): from 20 s (54 k-points) to 35 s (8 k-points, cell with vacuum) on 4 vCPUs (Intel Xeon), summing to 5.9 min.", "r²SCAN+rVV10 single point, 6 runs (12 atoms, 54 k-points): 6 to 11 s each on 16 vCPUs (Intel Xeon), summing to 46 s.", "r²SCAN+rVV10 relaxation in a fixed cell, 7 runs (12 atoms, 9 k-points, cell with vacuum): from 13 s to 22 s (both of those: 6 steps) on 16 vCPUs, summing to 2.1 min.", "r²SCAN+rVV10 single point with band energies, 4 runs (12 atoms, cell with vacuum): from 14 s (9 k-points, bands at 29 k-points) to 23 s (8 k-points, bands at 40 k-points) on 16 vCPUs, summing to 74 s.", "HSE06 single point with band energies (12 atoms, 4 k-points, bands at 4 k-points, cell with vacuum): 2.4 min on 32 vCPUs (AMD EPYC).", "HSE06 single point with band energies (12 atoms, 40 k-points, bands at 3 k-points): 4.5 min on 16 vCPUs (Intel Xeon).", "r²SCAN+rVV10+SOC single point with band energies, 2 runs (12 atoms, 8 k-points, cell with vacuum): 35 s (with a search for the band edges over many further k-points) and 36 s (bands at 11 k-points) on 16 vCPUs (Intel Xeon).", "Together these used 4.2 vCPU-hours."]}}